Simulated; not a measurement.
{"formula": "CsNdS2", "space_group": "P6_3/mmc", "property": "refractive index and optical absorption", "method": {"name": "r²SCAN+rVV10 by independent particles, moved to HSE06's gap, without excitons, local fields, phonons or spin–orbit coupling", "program": "our DFT code"}, "notes": ["The 4f electrons of Nd are held in the core, so every transition from or to them is missing, and the real crystal can absorb light below these onsets.", "The onsets share the error of HSE06's gap. In our tests on six semiconductors with 4f electrons in the core, HSE06's gap was narrower than the measured one, mostly an edge of absorption, by 0.35 eV on average and by up to 0.6.", "The remaining notes are on the crystal's structure and ground state.", "Nd is calculated as trivalent, with its 4f electrons held in the core, so their moment and levels are left out. Its PAW file is pslibrary's, regenerated with an added f projector that was set by agreement with VASP.", "The gap in r²SCAN+rVV10 is usually too narrow, but the 4f levels that are left out, above all Pr's and Tb's, can really lie inside a wide gap, and make the real one narrower still."], "values": {"refractive_index_at_long_wavelengths": 2.18, "electronic_permittivity": 4.75, "refractive_index_at_589_nm": 2.29, "refractive_index_at_589_nm_by_polarisation": {"across c": 2.32, "along c": 2.23}, "birefringence_at_long_wavelengths": 0.071, "birefringence_at_589_nm": 0.089, "abbe_number": 14, "onset_of_direct_absorption_at_1_per_μm_eV": 3.5, "onset_above_band_gap_eV": 0.43, "onset_of_direct_absorption_at_10_per_μm_eV": 3.7, "direct_absorption_at_589_nm_per_μm": 0, "efficiency_of_an_ideal_solar_cell_0.5_μm_thick_by_direct_absorption_percent": 1.1}, "structure": {"cell": {"a": 4.204, "c": 16.089}, "sites": [["Cs", "2c", "1/3", "2/3", 0.25], ["Nd", "2a", 0, 0, 0], ["S", "4f", "1/3", "2/3", 0.5946]], "relaxed_in": "r²SCAN+rVV10", "starting_structure": "a calculated one from the Materials Project"}, "ground_state": {"method": "r²SCAN+rVV10", "program": "our DFT code", "energy_above_hull_meV_per_atom": 0, "magnetic_order_without_4f_moments": "none"}, "notes_on_the_results": {"notes": ["Every transition is moved up by 0.64 eV, which makes the least direct gap 3.50 eV, as in HSE06. The band gap in HSE06 is 3.07 eV, and without phonons nothing is absorbed between the two.", "The transition across r²SCAN+rVV10's least direct gap, at M, is allowed: its Kane energy 2|p|²/m is 2.22 eV, as a mean over polarisations (2.0 across c and 2.8 along c). That is summed over the 2 transitions within about 0.03 eV of the lowest.", "The polarisations' onsets lie close together: their spread, from where one reaches 1 per μm to where all do, is 0.01 eV.", "Up to 10 eV, the mean ε₂, smoothed, has peaks of 5.2 at 4.4 eV and 9.1 at 6.9 eV.", "Sunlight (AM1.5G) offers 1.5 mA/cm² above the band gap of 3.07 eV, of which a film 500 nm thick on a mirror, with no reflection at its front, absorbs 0.4 by direct transitions. With only the radiative loss of a perfect absorber with that gap, a film's efficiency would be 1.1%. With so indirect a gap a real film also absorbs with a phonon's help, as silicon does, and could be far more efficient."], "on_the_method": {"known_error": "We have no test with 4f electrons held in the core, and in our tests on 54 other crystals with direct gaps over 1.2 eV, it missed the refractive index measured below the gap by 3% on average."}}, "run_times": {"this_property": ["Our DFT code, HSE06 single point (8 atoms, 72 k-points): 43 s on 16 vCPUs (AMD EPYC).", "Our DFT code, r²SCAN+rVV10 single point with independent-particle optics, 2 runs (8 atoms, 98 k-points): 15 s (1 k-point for the optics, 29 empty bands) and 1.9 min (54 empty bands) on 4 vCPUs (AMD EPYC).", "Together these used 20 vCPU-minutes."]}}